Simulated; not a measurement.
{"series": "β-Hydride elimination from NMe2 in Ta(NMe2)Z4, in the gas", "what_changes": "the ligand Z, which stays", "about": "These values are gathered from the members' own records, and the series may have further members that aren't given here. A pair of members is compared in the methods that have both. The methods disagree on it if two put it in opposite orders, each by more than any stated margin, and it's otherwise too close to tell if one is within that margin. Signs are counted likewise. A percentage is null where the mean size is within the margin. Agreement between methods doesn't show that they're right.", "quantities": [{"quantity": "the reaction's enthalpy at 298 K, in kJ/mol", "methods_and_checks": ["Single points, in Gaussian bases, on PBE0-D3(BJ) structures, with shared vibrational and spin–orbit terms. CCSD(T) is in a triple-zeta basis, with MP2's correction to quadruple zeta. A member may never have been made. The check that follows covers only the members that are marked as within it. On 16 measured enthalpies of reductive elimination (of H2, CH4, SiH4 or a halogen, mostly from groups 13 and 14), ωB97M-V is off by a mean of 11 kJ/mol (3.7%), and passes the marks that were set beforehand."], "members": [{"member": "TaF4(NMe2) (Z = F)", "ωB97M-V": 213.1, "PBE0-D3(BJ)": 222.1, "r²SCAN-D4": 220.3, "ωB97M(2)": 221.2, "CCSD(T)": 218.8}, {"member": "TaCl4(NMe2) (Z = Cl)", "ωB97M-V": 205.6, "PBE0-D3(BJ)": 216.1, "r²SCAN-D4": 212.4, "ωB97M(2)": 215.6, "CCSD(T)": 210.9}, {"member": "Ta(NMe2)5 (Z = NMe2, dimethylamido)", "ωB97M-V": 156.7, "PBE0-D3(BJ)": 163.4, "r²SCAN-D4": 161.7, "ωB97M(2)": 161.5}], "agreement": {"margin": 4.0, "all methods": {"on_each_member's_sign": {"agree": 3, "disagree": 0}, "on_each_pair's_order": {"agree": 3, "disagree": 0}}, "PBE0-D3(BJ) against ωB97M-V": {"on_each_member's_sign": {"agree": 3, "disagree": 0}, "on_each_pair's_order": {"agree": 3, "disagree": 0}, "mean_difference": 8.73, "mean_absolute_difference_as_percent_of_the_mean_size": 4.6, "mean_absolute_difference_in_changes_between_members_as_percent_of_their_mean_size": 6.7}, "r²SCAN-D4 against ωB97M-V": {"on_each_member's_sign": {"agree": 3, "disagree": 0}, "on_each_pair's_order": {"agree": 3, "disagree": 0}, "mean_difference": 6.33, "mean_absolute_difference_as_percent_of_the_mean_size": 3.3, "mean_absolute_difference_in_changes_between_members_as_percent_of_their_mean_size": 3.9}, "ωB97M(2) against ωB97M-V": {"on_each_member's_sign": {"agree": 3, "disagree": 0}, "on_each_pair's_order": {"agree": 3, "disagree": 0}, "mean_difference": 7.63, "mean_absolute_difference_as_percent_of_the_mean_size": 4.0, "mean_absolute_difference_in_changes_between_members_as_percent_of_their_mean_size": 9.2}, "CCSD(T) against ωB97M-V": {"on_each_member's_sign": {"agree": 2, "disagree": 0}, "on_each_pair's_order": {"agree": 1, "disagree": 0}, "mean_difference": 5.5, "mean_absolute_difference_as_percent_of_the_mean_size": 2.6, "mean_absolute_difference_in_changes_between_members_as_percent_of_their_mean_size": 5.3}}}, {"quantity": "the saddle point's enthalpy over the separate reactants at 298 K, in kJ/mol", "methods_and_checks": ["Single points, in Gaussian bases, on PBE0-D3(BJ) structures, with shared vibrational and spin–orbit terms. CCSD(T) is in a triple-zeta basis, with MP2's correction to quadruple zeta. A member may never have been made. The check that follows covers only the members that are marked as within it. A check on 9 measured activation energies (of β-hydride elimination from alkyls of B, Al and Ga, and of the decay of SiH4, Si2H6 and GeH4) missed its marks, as only 5 gave a saddle in PBE0. With ωB97M-V added for such saddles, 9 of the same cases give one, and ωB97M-V is off by a mean of 10 kJ/mol (6.3%), and most on Si2H6, whose saddle lies under its products. Its changes between like molecules are 83% off, and too few are clear for a verdict."], "members": [{"member": "TaF4(NMe2) (Z = F)", "note": "In enthalpy the saddle lies below the separate products, so parting those takes more than this barrier.", "ωB97M-V": 184.2, "PBE0-D3(BJ)": 191.8, "r²SCAN-D4": 182.8, "ωB97M(2)": 187.5, "CCSD(T)": 188.2}, {"member": "TaCl4(NMe2) (Z = Cl)", "note": "In enthalpy the saddle lies below the separate products, so parting those takes more than this barrier.", "ωB97M-V": 176.7, "PBE0-D3(BJ)": 185.4, "r²SCAN-D4": 180.1, "ωB97M(2)": 180.0, "CCSD(T)": 179.5}, {"member": "Ta(NMe2)5 (Z = NMe2, dimethylamido)", "note": "In enthalpy the saddle lies below the separate products, so parting those takes more than this barrier.", "ωB97M-V": 152.1, "PBE0-D3(BJ)": 160.6, "r²SCAN-D4": 156.6, "ωB97M(2)": 152.0}], "agreement": {"margin": 4.0, "all methods": {"on_each_member's_sign": {"agree": 3, "disagree": 0}, "on_each_pair's_order": {"agree": 2, "disagree": 0, "too_close_to_tell": 1}}, "PBE0-D3(BJ) against ωB97M-V": {"on_each_member's_sign": {"agree": 3, "disagree": 0}, "on_each_pair's_order": {"agree": 3, "disagree": 0}, "mean_difference": 8.27, "mean_absolute_difference_as_percent_of_the_mean_size": 4.8, "mean_absolute_difference_in_changes_between_members_as_percent_of_their_mean_size": 3.4}, "r²SCAN-D4 against ωB97M-V": {"on_each_member's_sign": {"agree": 3, "disagree": 0}, "on_each_pair's_order": {"agree": 2, "disagree": 0, "too_close_to_tell": 1}, "mean_difference": 2.17, "mean_absolute_difference_as_percent_of_the_mean_size": 1.8, "mean_absolute_difference_in_changes_between_members_as_percent_of_their_mean_size": 18.4}, "ωB97M(2) against ωB97M-V": {"on_each_member's_sign": {"agree": 3, "disagree": 0}, "on_each_pair's_order": {"agree": 3, "disagree": 0}, "mean_difference": 2.17, "mean_absolute_difference_as_percent_of_the_mean_size": 1.3, "mean_absolute_difference_in_changes_between_members_as_percent_of_their_mean_size": 10.6}, "CCSD(T) against ωB97M-V": {"on_each_member's_sign": {"agree": 2, "disagree": 0}, "on_each_pair's_order": {"agree": 1, "disagree": 0}, "mean_difference": 3.4, "mean_absolute_difference_as_percent_of_the_mean_size": 1.9, "mean_absolute_difference_in_changes_between_members_as_percent_of_their_mean_size": 16.0}}}]}